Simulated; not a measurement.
{"formula": "Cs2KFeF6", "space_group": "Fm-3m", "property": "orbital make-up of the electronic states", "method": {"name": "r²SCAN+U (U = 2.5 eV on Fe), with Löwdin's projections of the states", "program": "our DFT code", "known_error": "In our tests on eleven compounds of Cr to Ni, VASP's U, which acts on other orbitals than our DFT code's, gave the d states 1 to 9 points more of the valence edge, in one made the lowest empty state another band's, and moved the d states' centre up by up to 0.4 eV and the anion's p down by up to 0.6 in the five where those were compared, while another choice of orbitals often changes a share by 10 to 60% of itself."}, "notes": ["Our DFT code projects the states on free atoms' orbitals, made orthogonal by Löwdin's method, and our own script averages over energy, so counts and shares are approximate.", "A shell's centre is the mean energy of the middle 80% of its filled states, over all its element's atoms, and its marks are the means around their 10% and 90% points. Its count includes its share of the bonds, so a formally empty shell has one too.", "What a shell has below the lowest energy that is counted, as in the 2s bands of N, O and F, is left out, so its count can be short.", "Energies are from the valence-band top, and states are counted down to −12 eV, or −17 for Cs 5p and K 3p. A shell may have gaps between its marks, so its centre is a mean and needn't be a level. Weight in a distant band can pull a mark far out, and the centre too.", "The U lowers the filled states of the shell that it acts on and raises the empty ones, so these figures depend on its size.", "The shares of the highest filled and the lowest empty state are means over any states that are degenerate with them. Those within 0.3 eV can differ, since a flatter band nearby can outweigh that state.", "The rest of the states lies in shells that aren't named, such as most elements' outer s, or in no orbital, as between the atoms. Most metals' empty p shells aren't projected on, so their neighbours' counts and shares take in part of that weight.", "The empty d shell of Cs isn't projected on, so the other atoms' shares take in part of that weight.", "These states are calculated without spin–orbit coupling, which would split Cs 5p.", "The remaining notes are on the crystal's structure and ground state.", "In our tests on five chlorides and bromides, the gap in r²SCAN with a U was up to 1.5 eV too narrow. We have tested no fluoride, whose gap may be several eV too narrow.", "r²SCAN+U can choose the wrong magnetic order, or give one to a crystal that really has none."], "caution": "The crystal's structure or ground state is in some doubt; see the notes after the results.", "values": {"filled_shells": {"Cs 5p": {"electrons_per_atom": 6.0, "centre_eV": -5.28, "lower_mark_eV": -5.6, "upper_mark_eV": -4.4}, "K 3p": {"electrons_per_atom": 6.0, "centre_eV": -10.26, "lower_mark_eV": -10.3, "upper_mark_eV": -10.2}, "Fe 3d": {"electrons_per_atom": 5.5, "centre_eV": -4.92, "lower_mark_eV": -5.9, "upper_mark_eV": -1.0}, "F 2p": {"electrons_per_atom": 5.8, "centre_eV": -1.8, "lower_mark_eV": -3.5, "upper_mark_eV": -0.9}}, "shares_within_0.3_eV_of_the_valence_band_top_percent": {"F 2p": 72, "Fe 3d": 25, "the rest": 3}, "shares_within_0.3_eV_of_the_conduction_band_bottom_percent": {"Fe 3d": 92, "F 2p": 8, "the rest": 1}, "shares_of_the_highest_filled_state_percent": {"F 2p": 73, "Fe 3d": 24, "the rest": 2}, "shares_of_the_lowest_empty_state_percent": {"Fe 3d": 92, "F 2p": 6, "the rest": 2}, "other_spins_edge_below_the_valence_band_top_eV": 0.91, "other_spins_edge_above_the_conduction_band_bottom_eV": 2.84, "top_and_bottom_have_opposite_spins": true}, "structure": {"cell": {"a": 9.044}, "sites": [["Cs", "8c", 0.25, 0.25, 0.25], ["K", "4a", 0, 0, 0], ["Fe", "4b", 0.5, 0.5, 0.5], ["F", "24e", 0.2844, 0, 0]], "relaxed_in": "r²SCAN+U (U = 2.5 eV on Fe)", "starting_structure": "a calculated one from the Materials Project"}, "ground_state": {"method": "r²SCAN+U", "program": "our DFT code", "energy_above_hull_meV_per_atom": 0, "magnetic_order": "ferromagnetic", "kind_of_order_is_decided_in_this_method": false}, "notes_on_the_results": {"notes": ["The highest energy at which Cs 5p holds most of the states is −4.88 eV, and the next band begins 0.75 eV above that. The highest energy at which K 3p holds most of the states is −10.23 eV, and the next band begins 4.10 eV above that.", "The remaining notes are on the crystal's structure and ground state.", "The magnetic order is undecided, since the lowest states are too close to rank with confidence.", "The gap depends on the order: in r²SCAN+U and on the same k-points, another state, with opposed spins and no net moment, has a gap that is 0.09 eV wider."]}, "run_times": {"this_property": ["Our DFT code, r²SCAN+U single point with density of states (10 atoms, 5×5×5 k-mesh, 11×11×11 k-mesh for the density of states, spin-polarised): 12 s on 16 vCPUs (AMD EPYC)."]}}